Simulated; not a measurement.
{"formula": "Cu6Zn5Ge", "space_group": "P2/m", "property": "relaxed structure and formation energy", "method": {"name": "r²SCAN", "program": "dft", "known_error": "On alloys and other crystals with few anions or none in our tests, it missed measured formation enthalpies by 0.05 eV per atom and volumes by 1.5% on average. Its competing phases and elements may have used any of our builds. Put on one zero, their energies agreed within 0.13 meV per atom in nine of ten, but about one magnetic run in fifty ended in another state."}, "notes": ["A learned potential took the relaxation's first steps, and DFT finished it. No distortion of lower symmetry was looked for, except any that an order of spins or orbitals brings, so the crystal may be unstable against one.", "The hull is built from a list of measured and predicted phases of these elements, in the same method. Most of those were relaxed by a learned potential and then loosely by DFT, which in a few left the potential's cell as it was.", "In our tests the cohesive energies of 22 transition metals missed by 0.4 eV per atom on average, and a compound carries its elements' errors in proportion.", "The states at the Fermi level are averaged over about 0.1 eV.", "A label such as Cu1 counts that element's sites, in the structure's order.", "The formation energy is relative to fcc Cu, hcp Zn and diamond Ge.", "Our list of phases has no other structure of this formula, so none was compared."], "values": {"formation_energy_eV_per_atom": -0.051, "energy_above_hull_meV_per_atom": 44, "cohesive_energy_eV_per_atom": 2.93, "band_gap_eV": 0.0, "states_at_fermi_level_per_eV_per_atom": 0.24, "unenhanced_sommerfeld_coefficient_mJ_per_K2_per_mol_of_atoms": 0.57, "density_g_per_cm3": 8.54, "volume_Å3_per_atom": 12.65, "magnetic_order": "none", "dimensions_of_bonding": 3, "is_polar": false, "nearest_neighbours_Å": {"Cu–Zn": 2.54, "Cu–Ge": 2.57}, "neighbours": {"Cu1": "6 Zn (2 at 2.57, 2 at 2.58 and 2 at 2.62 Å), 2 Ge at 2.58 Å and 4 Cu (2 at 2.67, 1 at 2.72 and 1 at 2.75 Å) [cuboctahedron]", "Cu2": "7 Zn at 2.54 to 2.62 Å, 1 Ge at 2.57 Å and 4 Cu (1 at 2.67, 2 at 2.71 and 1 at 2.76 Å) [anticuboctahedron]", "Zn1": "8 Cu (4 at 2.55 and 4 at 2.57 Å), 2 Zn at 2.73 Å and 2 Ge at 2.74 Å [cuboctahedron]", "Zn2": "8 Cu at 2.54 to 2.61 Å and 4 Zn (1 at 2.70, 1 at 2.73 and 2 at 2.74 Å) [anticuboctahedron]", "Zn3": "8 Cu (2 at 2.54, 2 at 2.55 and 4 at 2.62 Å), 3 Zn (1 at 2.64 and 2 at 2.74 Å) and 1 Ge at 2.76 Å [anticuboctahedron]", "Ge": "8 Cu (4 at 2.57 and 4 at 2.58 Å) and 4 Zn (2 at 2.74 and 2 at 2.76 Å) [cuboctahedron]"}, "lowest_mixture_of_other_formulas": [{"formula": "Cu5Zn8", "space_group": "I-43m", "share_of_atoms": 0.513, "formation_energy_eV_per_atom": -0.126, "structure_is_from": "the Materials Project"}, {"formula": "Cu3Zn", "space_group": "Pm-3m", "share_of_atoms": 0.404, "formation_energy_eV_per_atom": -0.076, "structure_is_by_analogy": true}, {"formula": "Ge", "share_of_atoms": 0.083}], "energy_above_that_mixture_meV_per_atom": 44}, "structure": {"cell": {"a": 4.369, "b": 5.472, "c": 6.569, "beta": 104.78}, "sites": [["Cu", "2i", 0, 0.2488, 0], ["Cu", "4o", 0.253, 0.2476, 0.6697], ["Zn", "1d", 0.5, 0, 0], ["Zn", "2m", 0.2401, 0, 0.3369], ["Zn", "2n", 0.2419, 0.5, 0.343], ["Ge", "1e", 0.5, 0.5, 0]], "relaxed_in": "r²SCAN", "before_relaxation": {"source": "a calculated one from the Alexandria database", "space_group": "P2/m", "cell": {"a": 4.568, "b": 5.42, "c": 6.614, "beta": 103.51}, "sites": [["Cu", "2i", 0, 0.25, 0], ["Cu", "4o", 0.2301, 0.2472, 0.6708], ["Zn", "1d", 0.5, 0, 0], ["Zn", "2m", 0.2595, 0, 0.3363], ["Zn", "2n", 0.2601, 0.5, 0.3421], ["Ge", "1e", 0.5, 0.5, 0]]}}, "notes_on_the_results": {"notes": ["The relaxed crystal is itself among the listed phases, one from Alexandria.", "No lower state came from starting with parallel spins."]}, "run_times": {"relaxation_and_ground_state": ["The learned potential PET-MAD, first guess at the structure, which DFT may not use (12 atoms): 26 s on 4 vCPUs (AMD EPYC).", "r²SCAN single point, 2 runs (12 atoms): 16 s (72 k-points, spin-polarised) and 19 s (216 k-points, light settings) on 4 vCPUs (AMD EPYC).", "r²SCAN single point, 3 runs (12 atoms): from 10 s (216 k-points, spin-polarised, light settings) to 15 s (588 k-points) on 16 vCPUs (AMD EPYC), summing to 36 s.", "r²SCAN relaxation, 2 runs (12 atoms): 19 s (270 k-points, 6 steps) and 24 s (588 k-points, 4 steps) on 16 vCPUs (AMD EPYC).", "r²SCAN single point with band energies (12 atoms, 324 k-points, bands at 416 k-points): 22 s on 16 vCPUs (AMD EPYC).", "Together these used 31 vCPU-minutes."]}}